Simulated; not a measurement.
{"formula": "SrTa4O11", "space_group": "P6_322", "property": "phonon spectrum", "method": {"name": "harmonic phonons by finite displacements in r²SCAN", "program": "The DFT code for the forces and phonopy 4.13 for the interpolation, with our own scripts for the force constants and sums", "known_error": "In our tests of r²SCAN on insulators without moments, the highest optical frequency at Γ, without any longitudinal shift, was typically 1.3% from the measured one (91 crystals) and the entropy at 298 K 1.2% (62), with nine in ten within about 6 and 4%, but one soft polar mode was 30% too low."}, "notes": ["The force constants are from frozen waves at 4 distinct wavevectors, on a superlattice that is at least 12 Å across.", "The LO–TO splitting is from Born charges and ε∞ found by perturbation theory with r²SCAN.", "The sums over the modes are given whether or not the crystal survives to each temperature, and leave out anharmonicity and thermal expansion.", "An instability between the calculated wavevectors could be missed, as could a weak one to a uniform strain.", "The Debye temperature is that of a Debye spectrum with the same mean frequency, and can lie far from the usual one, which rests on the sound waves.", "The dispersion's lines are in the reciprocal axes of the conventional cell, and run from Γ up to the wave that doubles the primitive cell. A point with * is interpolated, which is least sure for the lowest branches, and can make a real mode imaginary. At ζ = 0 the longitudinal modes have their shift for that direction. Only the lowest and the highest modes are listed, and … stands for the rest.", "The values leave out spin–orbit coupling.", "The remaining notes are on the crystal's structure and ground state.", "In a wide-gap oxide of Ti, V, Nb, Ta, Mo or W, the gap in r²SCAN is typically 0 to 15% below the measured edge of absorption, by our tests.", "With spin–orbit coupling a gap in r²SCAN is usually too narrow, so it needn't be nearer the real one than the gap without."], "structure": {"cell": {"a": 6.263, "c": 12.356}, "sites": [["Sr", "2c", "1/3", "2/3", 0.25], ["Ta", "2d", "1/3", "2/3", 0.75], ["Ta", "6g", 0.6433, 0, 0], ["O", "4f", "1/3", "2/3", 0.0342], ["O", "6g", 0.2448, 0, 0], ["O", "12i", 0.0624, 0.4344, 0.6542]], "relaxed_in": "r²SCAN", "starting_structure": "a measured one from the Crystallography Open Database"}, "values": {"has_imaginary_modes": false, "highest_frequency_cm-1": 908, "optical_frequencies_at_gamma_cm-1": [64, 64, 98, 98, 99, 99, 108, 108, 112, 138, 142, 147, 147, 160, 162, 162, 167, 170, 170, 182, 182, 186, 193, 193, 210, 216, 218, 218, 225, 225, 225, 228, 229, 239, 239, 244, 244, 266, 266, 308, 308, 313, 313, 334, 339, 339, 343, 347, 347, 352, 354, 357, 396, 396, 409, 409, 413, 413, 413, 414, 414, 432, 463, 466, 487, 487, 487, 488, 488, 527, 533, 533, 542, 552, 564, 564, 623, 625, 625, 625, 627, 627, 655, 655, 673, 673, 837, 872, 872, 875, 875, 895, 904], "frequencies_at_zone_boundary_cm-1": {"M": [31, 46, 73, 76, 85, 87, 91, 97, 101, 105, 112, 119, 127, 133, 141, 152, 155, 158, 169, 169, 174, 178, 179, 189, 195, 195, 196, 199, 209, 212, 214, 219, 227, 231, 231, 234, 248, 251, 261, 268, 284, 287, 292, 292, 298, 302, 325, 332, 337, 343, 343, 356, 358, 360, 375, 377, 390, 398, 413, 418, 420, 438, 439, 446, 455, 461, 480, 487, 488, 489, 513, 521, 526, 530, 550, 554, 588, 592, 594, 606, 612, 627, 645, 645, 646, 657, 701, 701, 775, 802, 840, 851, 855, 884, 894, 908], "L": [38, 38, 69, 69, 85, 85, 91, 91, 112, 112, 124, 124, 129, 129, 140, 140, 149, 149, 173, 173, 177, 177, 181, 181, 195, 195, 202, 202, 214, 214, 217, 217, 224, 224, 233, 233, 247, 247, 270, 270, 286, 286, 295, 295, 303, 303, 318, 318, 335, 335, 347, 347, 360, 360, 384, 384, 413, 413, 416, 416, 427, 427, 442, 442, 444, 444, 484, 484, 498, 498, 508, 508, 535, 535, 553, 553, 588, 588, 596, 596, 620, 620, 636, 636, 658, 658, 701, 701, 789, 789, 841, 841, 875, 875, 901, 901], "A": [41, 41, 48, 48, 89, 89, 91, 91, 101, 101, 122, 122, 134, 134, 142, 142, 157, 157, 163, 163, 166, 166, 189, 189, 194, 194, 209, 209, 216, 216, 222, 222, 226, 226, 234, 234, 246, 246, 246, 246, 270, 270, 308, 308, 317, 317, 338, 338, 343, 343, 347, 347, 351, 351, 394, 394, 403, 403, 414, 414, 422, 422, 425, 425, 464, 464, 480, 480, 482, 482, 483, 483, 534, 534, 548, 548, 571, 571, 622, 622, 624, 624, 626, 626, 655, 655, 674, 674, 830, 830, 872, 872, 875, 875, 900, 900]}, "dispersion_cm-1": {"(ζ, 0, 0)": {"ζ = 0": [0, 0, 0, 64, 64, 98, 98, 99, 101, 108, 112, 122, 138, 142, 147, 147, 160, 162, 167, 170, 170, "…", 872, 875, 875, 894, 895, 904], "ζ = 1/4*": [42, 49, 59, 66, 79, 91, 92, 99, 100, 108, 118, 121, 127, 142, 148, "…", 866, 875, 884, 896, 907], "ζ = 1/2": [31, 46, 73, 76, 85, 87, 91, 97, 101, 105, 112, 119, 127, 133, 141, "…", 851, 855, 884, 894, 908]}, "(ζ, ζ, 0)": {"ζ = 0": [0, 0, 0, 64, 64, 98, 98, 99, 101, 108, 112, 122, 138, 142, 147, 147, 160, 162, 167, 170, 170, "…", 872, 875, 875, 894, 895, 904], "ζ = 1/3*": [40, 40, 45, 45, 70, 84, 84, 101, 101, 109, 109, 115, 127, 138, 138, 149, 149, 155, 176, 176, 177, 189, 189, "…", 783, 797, 837, 837, 868, 868, 901, 901], "ζ = 1/2": [31, 46, 73, 76, 85, 87, 91, 97, 101, 105, 112, 119, 127, 133, 141, "…", 851, 855, 884, 894, 908]}, "(0, 0, ζ)": {"ζ = 0": [0, 0, 0, 64, 64, 98, 98, 99, 99, 108, 108, 128, 138, 142, 147, 147, 160, 162, 162, 167, 170, 170, 182, 182, 193, 193, "…", 837, 872, 872, 875, 875, 895, 904], "ζ = 1/4*": [22, 25, 48, 55, 62, 91, 93, 100, 101, 110, 123, 124, 129, 138, 138, "…", 874, 874, 876, 896, 903], "ζ = 1/2": [41, 41, 48, 48, 89, 89, 91, 91, 101, 101, 122, 122, 134, 134, 142, 142, 157, 157, 163, 163, 166, 166, 189, 189, 194, 194, 209, 209, 216, 216, "…", 674, 674, 830, 830, 872, 872, 875, 875, 900, 900]}}, "density_of_states": {"bin_width_cm-1": 50, "percent_of_modes": [2, 6, 9, 11, 12, 6, 8, 5, 8, 6, 6, 3, 6, 3, 1, 2, 2, 4, 1]}, "mean_frequency_cm-1": 371, "mean_frequency_by_element_cm-1": {"Sr": 151, "Ta": 179, "O": 461}, "debye_temperature_of_the_mean_frequency_K": 712, "widest_gap_cm-1": 30, "branch_groups": [{"branches": 88, "range_cm-1": [0, 720], "kinetic_energy_percent": {"O": 66, "Ta": 27}}, {"branches": 8, "range_cm-1": [750, 908], "kinetic_energy_percent": {"O": 98}}], "zero_point_energy_meV_per_atom": 69.0, "vibrational_free_energy_meV_per_atom": {"50 K": 69, "100 K": 67, "200 K": 58, "298 K": 41, "600 K": -45, "1000 K": -215}, "vibrational_entropy_J_per_K_mol_atoms": {"50 K": 1.5, "100 K": 5.1, "200 K": 12.9, "298 K": 19.6, "600 K": 34.4, "1000 K": 46.5}, "isochoric_heat_capacity_J_per_K_mol_atoms": {"50 K": 3.0, "100 K": 7.8, "200 K": 14.9, "298 K": 18.7, "600 K": 22.9, "1000 K": 24.2}, "isochoric_specific_heat_at_298_K_J_per_g_K": 0.304, "mean_on_site_force_constant_N_per_m": {"Sr": 133, "Ta": 486, "O": 241}, "rms_displacement_along_one_axis_at_298_K_Å": {"Sr": 0.075, "Ta": 0.066, "O": 0.084}, "rms_displacement_along_one_axis_at_0_K_Å": {"Sr": 0.038, "Ta": 0.028, "O": 0.055}, "rms_displacement_by_axis_at_298_K_Å": {"Sr": {"c": 0.071, "perpendicular to c": 0.077}, "Ta": {"c": 0.053, "perpendicular to c": 0.072}, "O": {"c": 0.076, "perpendicular to c": 0.087}}}, "ground_state": {"method": "r²SCAN", "program": "dft", "energy_above_hull_meV_per_atom": 0, "magnetic_order": "none"}, "notes_on_the_results": {"notes": ["The optical frequencies at Γ are without the shift of the longitudinal modes, which takes none above the highest.", "The zone's boundary is listed only where a wave doubles the cell. The softest mode there has 82% of its kinetic energy on Ta and 17% on O, and moves the atoms mostly perpendicular to c. O moves furthest."]}, "run_times": {"this_property": ["r²SCAN single point (32 atoms, 32 k-points): 32 s on 4 vCPUs (Intel Xeon).", "r²SCAN single point, 81 runs: from 9 s (32 atoms, 32 k-points) to 51 s (64 atoms, 16 k-points) on 16 vCPUs, summing to 37 min.", "r²SCAN DFPT permittivity and Born charges with their ground state (32 atoms, 32 k-points, further k-points of its own for the field's response): 18 s on 16 vCPUs (AMD EPYC).", "phonopy, phonon spectrum and thermal properties from given force constants (32 atoms): 6 s on 4 vCPUs (AMD EPYC).", "phonopy, phonon density of states from given force constants (32 atoms): 2 s on 4 vCPUs (Intel Xeon).", "phonopy, phonon dispersion from given force constants (32 atoms): 2 s on 4 vCPUs (Intel Xeon).", "Together these used 9.9 vCPU-hours."]}}